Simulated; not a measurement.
{"formula": "YFeGe2O7", "space_group": "C2/m", "property": "relaxed structure and formation energy", "method": {"name": "r²SCAN+U (U = 2.5 eV on Fe)", "program": "dft", "known_error": "On oxides and halides with a U in our tests, it missed measured formation enthalpies by 0.03 eV per atom and volumes by 1% on average. Its competing phases and elements may have used any of our builds. Put on one zero, their energies agreed within 0.13 meV per atom in nine of ten, but about one magnetic run in fifty ended in another state."}, "notes": ["The hull is built from a list of measured and predicted phases of these elements, in the same method. Most of those were relaxed by a learned potential and then loosely by DFT, which in a few left the potential's cell as it was.", "The energies of the metals with a U, and of O₂, F₂ and Cl₂, each have a shift that is fitted to measured formation enthalpies.", "A label such as Ge1 counts that element's sites, in the structure's order.", "Our list of phases has no other structure of this formula, so none was compared.", "Its gap is called direct or indirect in the zone of the magnetic cell, which is twice as large as the crystal's primitive cell and folds its bands.", "In our tests on oxides, the gap in r²SCAN with a U missed measured ones by 0.5 eV on average, and was about as often too wide as too narrow.", "r²SCAN+U can choose the wrong magnetic order, or give one to a crystal that really has none."], "values": {"formation_energy_eV_per_atom": -2.36, "energy_above_hull_meV_per_atom": 24, "band_gap_eV": 3.07, "gap_is_direct": false, "least_direct_gap_eV": 3.09, "density_g_per_cm3": 4.9, "volume_Å3_per_atom": 12.38, "magnetic_order": "antiferromagnetic", "kind_of_order_is_decided_in_this_method": true, "net_moment_μB_per_formula_unit": 0.0, "dimensions_of_bonding": 3, "is_polar": false, "nearest_neighbours_Å": {"Ge–O": 1.72, "Fe–O": 1.98, "Y–O": 2.22}, "neighbours": {"Y": "8 O (6 at 2.22 to 2.43 and 2 at 3.03 Å)", "Fe": "6 O (2 at 1.98, 2 at 2.00 and 2 at 2.14 Å) [FeO₆ octahedron, angles 77 to 108°]", "Ge1": "4 O (2 at 1.76, 1 at 1.77 and 1 at 1.78 Å) [GeO₄ tetrahedron, angles 97 to 114°]", "Ge2": "5 O (4 at 1.72 to 1.81 and 1 at 2.40 Å)", "O1": "1 Ge at 1.72 Å and 2 Y at 2.23 Å", "O2": "2 Ge at 1.78 and 1.81 Å (144° apart) and 2 Y at 3.03 Å", "O3": "2 Ge at 1.77 and 2.40 Å and 2 Fe at 2.14 Å", "O4 and O5": "1 Ge at 1.75 to 1.76 Å, 1 Fe at 1.98 to 2.00 Å (Ge–O–Fe 116 to 136°) and 1 Y at 2.22 to 2.43 Å"}, "shortest_distances_of_other_pairs_Å": {"Fe–Ge": 3.16, "Fe–Fe": 3.36, "Ge–Ge": 3.41, "Y–Ge": 3.44, "Y–Fe": 3.45, "Y–Y": 3.6}, "lowest_mixture_of_other_formulas": [{"formula": "Y2Ge2O7", "space_group": "Fd-3m", "share_of_atoms": 0.5, "formation_energy_eV_per_atom": -2.948, "structure_is_from": "the Materials Project"}, {"formula": "GeO2", "space_group": "P4_2/mnm", "share_of_atoms": 0.273, "formation_energy_eV_per_atom": -1.917, "structure_is_from": "the Materials Project"}, {"formula": "Fe2O3", "space_group": "R-3c", "share_of_atoms": 0.227, "formation_energy_eV_per_atom": -1.703, "structure_is_from": "the Materials Project"}], "energy_above_that_mixture_meV_per_atom": 24}, "measured": ["The calculation began from the structure of COD 4002473 (Chemistry of Materials 14, 1995, 2002).", "Measured on YFeGe2O7 (P21/m): volume 12.26 Å³/atom (diffraction)."], "structure": {"cell": {"a": 10.761, "b": 8.515, "c": 6.712, "beta": 117.64}, "sites": [["Y", "4g", 0, 0.2112, 0], ["Fe", "4h", 0, 0.3029, 0.5], ["Ge", "4i", 0.2211, 0, 0.516], ["Ge", "4i", 0.3006, 0, 0.0707], ["O", "4i", 0.1303, 0, 0.0297], ["O", "4i", 0.3167, 0, 0.8142], ["O", "4i", 0.3682, 0, 0.4648], ["O", "8j", 0.1122, 0.3217, 0.8297], ["O", "8j", 0.1125, 0.1649, 0.4036]], "relaxed_in": "r²SCAN+U (U = 2.5 eV on Fe)", "before_relaxation": {"source": "a measured one from the Crystallography Open Database", "space_group": "P2_1/m", "cell": {"a": 6.674, "b": 8.521, "c": 9.654, "beta": 100.74}, "sites": [["Y", "4f", 0.2499, 0.0459, 0.245], ["Fe", "4f", 0.25, 0.0497, 0.749], ["Ge", "2e", 0.033, 0.25, 0.948], ["Ge", "2e", 0.491, 0.25, 0.554], ["Ge", "2e", 0.547, 0.25, 0.033], ["Ge", "2e", 0.945, 0.25, 0.475], ["O", "2e", 0.147, 0.25, 0.617], ["O", "2e", 0.158, 0.25, 0.124], ["O", "2e", 0.346, 0.25, 0.886], ["O", "2e", 0.361, 0.25, 0.382], ["O", "2e", 0.748, 0.25, 0.946], ["O", "2e", 0.754, 0.25, 0.5849], ["O", "4f", 0.038, 0.067, 0.861], ["O", "4f", 0.044, 0.599, 0.634], ["O", "4f", 0.447, 0.576, 0.863], ["O", "4f", 0.484, 0.082, 0.647]]}}, "notes_on_the_results": {"notes": ["DFT reaches this structure both by itself and after a learned potential has taken the relaxation's first steps. No distortion of lower symmetry was looked for, except any that an order of spins or orbitals brings, so the crystal may be unstable against one.", "The crystal's relaxation began in space group P2_1/m with 44 atoms in the primitive cell, and ended within 0.03 Å of the higher symmetry of space group C2/m.", "Through its 8 O, Y shares edges with 2 Y, 2 Fe and 2 Ge, and corners with 6 Ge. Through its 6 O, Fe shares edges with 2 Y, 1 Fe and 2 Ge, and corners with 4 Ge. Through its 4 O, Ge1 shares corners with 4 Y, 4 Fe and 2 Ge (Ge–O–Ge 112 to 144°). Through its 5 O, Ge2 shares edges with 2 Y and 2 Fe, and corners with 2 Y and 2 Ge (Ge–O–Ge 112 to 144°).", "The formation energy is relative to hcp Y (ferromagnetic in r²SCAN, unlike the real metal; the moments lower that metal by about 40 meV per Y atom), Fe's fitted energy, diamond Ge and O₂'s fitted energy.", "The relaxed crystal is itself among the listed phases, and the Materials Project or the COD lists a sample in that entry's space group, which needn't be the relaxed crystal's.", "Occupations of the d shells' natural orbitals, out of 1 for each spin, with U = 2.5 eV on Fe: Fe, majority 1.00 × 3, 0.99 × 2 and minority 0.25, 0.23, 0.09, 0.08 × 2."]}, "run_times": {"relaxation_and_ground_state": ["The learned potential PET-OMat, first guess at the structure, which DFT may not use (44 atoms): 14 s on 4 vCPUs (AMD EPYC).", "r²SCAN+U single point, 26 runs: from 11 s (44 atoms, 24 k-points, light settings) to 80 s (88 atoms, 36 k-points, spin-polarised) on 16 vCPUs (AMD EPYC), summing to 13 min.", "r²SCAN+U relaxation, 4 runs (spin-polarised): from 27 s (44 atoms, 12 k-points, 6 steps) to 2.0 min (88 atoms, 12 k-points, 8 steps) on 16 vCPUs (AMD EPYC), summing to 4.3 min.", "r²SCAN+U single point with band energies, 3 runs (44 atoms, 75 k-points, spin-polarised): from 49 s (bands at 17 k-points) to 68 s (bands at 53 k-points) on 16 vCPUs (AMD EPYC), summing to 3.0 min.", "Together these used 5.3 vCPU-hours."]}}